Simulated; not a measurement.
{"property": "hyperfine couplings of a paramagnetic defect, as ESR and ENDOR would see them", "host": "α-Al₂O₃", "formula": "Al2O3", "defect": "F on a site of O next to Zn on a site of Al", "symbol": "F_O–Zn_Al", "charge": -1, "spin_S": "1/2", "method": "Every coupling is calculated by DFT, and not measured, in the plane-wave PAW program VASP 6.6.1 (a patched build), with the tensors as in Szász, Hornos, Marsman and Gali (Phys. Rev. B 88, 075202). Each is under its method's name: the screened hybrid HSE06; DD-PBE0, an unscreened hybrid with a share of 1/ε∞ = 0.322 of exact exchange (with ε∞ from r²SCAN in our DFT code); the meta-GGA r²SCAN; or the GGA PBEsol. With less exact exchange a trapped carrier tends to spread further. The cell has 190 sites, on r²SCAN's lattice from our DFT code, with the Γ point alone, a cutoff of 400 eV and the PAW files Al_GW, F, O and Zn_GW. The starting structure and the spin came from an earlier search over sites, shapes and spins, in r²SCAN and HSE06 in our DFT code. HSE06 relaxed it at that spin, aiming at forces under 0.05 eV/Å. Each method was then made self-consistent at that one structure and spin, from HSE06's orbitals. The contact term includes VASP's perturbative term for the core's polarisation at F and O, which VASP finds with a GGA's potential in every method. It leaves out the frozen core's polarisation at Al and Zn. The calculation is scalar-relativistic, with no spin–orbit coupling, and so has no g shift and no orbital term. It has no vibrations either. Nuclear spins, moments and abundances are from EasySpin's table, after Stone (IAEA INDC(NDS)-0658 and 0650). For Zn the quadrupole moment is from Stone's later table (INDC(NDS)-0833).", "lab_check": "For nuclei other than transition-metal guests' own, the method passed its check against 73 measured couplings of 45 centres: HSE06's median error in a coupling's size was 7%, with 65 within 30%. DD-PBE0's was 7%, r²SCAN's 10% and PBEsol's 19%. HSE06's median error in 16 measured quadrupole couplings' sizes was 8%, and 58 of 71 centres had the point group of their source's model. Signs weren't checked, and many of the measured values were read from abstracts or from others' tables. Another 8 measured centres have no finished calculation.", "known_error": "In tests in HSE06 on a few centres, the largest coupling of the atom with the most spin changed by up to 7% in a cell twice as large (5 centres, in SiC, AlN, Si₃N₄ and HfO₂), by up to 3% with a higher cutoff and finer grids (9 centres), and by under 1% when relaxed further (10). In the first two of those tests, weaker couplings changed by up to 11% and 6%. All of those were at the Γ point. For five more centres in smaller cells of InGaZnO₄, In₂O₃ and ZnO, three of them at a mean-value point, the higher cutoff and finer grids changed none by over 4%. In narrower gaps the spin reaches further, and the errors are larger: for Se⁺ in Si, in PBEsol, 512 sites on a mesh changed the nearest Si's coupling by about 20%, and a weaker one by over a factor of two. Each PAW file was tested on a few small radicals or free ions, against all-electron X2C in PySCF in the same functional, with the coupling's operator by our own code. Each isotope below has VASP's error in a for the worst test with s-like spin, and for the worst with pure p or d spin, whose a comes from polarisation alone, where there was such a test. Those errors are percentages of the all-electron HSE06 value, and a positive one lies on the side away from zero. With p or d spin, much of r²SCAN's and PBEsol's difference from HSE06 in a is this error in the core's treatment, so b and the atoms' spins compare the functionals more fairly. The field gradients weren't tested in that way. Quadrupole couplings of B, Zn, Ga, Ge and In may be somewhat off. Searching 61 defects again, with three times the random moves, found a lower state at 7 of their 183 stable charges (4%).", "definitions": "Couplings are for H = S·A·I, with the state's whole spin S, and include the sign of the isotope's magnetic moment. The isotropic part a is the contact term. The axial part b is half of the dipolar principal value of largest size, so an axial tensor has a + 2b along its axis and a − b across it. At g = 2, 28.0 MHz splits a line by 1 mT. Vzz is the electric field gradient's principal value of largest size, and η is |Vxx − Vyy|/|Vzz|. In the methods other than HSE06, b and Vzz are from the principal values whose axes lie nearest to HSE06's. An atom's spin is the net spin, in electrons, of all the space that is nearer to it than to any other atom, so a vacancy's is shared among its neighbours. The parts by angular momentum are those within its PAW sphere, which misses much of a diffuse orbital and can take in some of a neighbour's. Places are in Å from the defect's middle. They and the axes are in the Cartesian frame of the primitive cell below. A small v is a vacancy.", "notes": ["In the search this charge was never the lowest, at any Fermi level in the gap, so it would be seen only out of equilibrium, as after light or irradiation.", "The quadrupole coupling of Al may be somewhat too small, through its PAW file."], "structure_in_HSE06": {"in_words": "One F lies 0.75 Å from a 4-fold site of O, with 2 Al at 1.75 to 2.10 Å and 1 Zn at 2.06 Å. One Zn lies 0.33 Å from a 6-fold site of Al, with 5 O at 1.93 to 2.36 Å and 1 F at 2.06 Å. Those two atoms are 2.06 Å apart.", "atoms_as_element_x_y_z_spin": ["F -0.30 0.98 -0.07 0.15", "Zn 0.30 -0.98 0.07 0.22", "Al 0.47 1.90 -1.35 0.01", "O -0.43 -2.68 -0.49 0.05", "O 2.17 -0.85 -0.48 0.02", "Al -2.04 0.38 0.94 0.03", "O -1.15 -0.95 1.79 0.02", "O -1.32 1.90 1.79 0.00", "O 1.12 -2.31 1.78 0.00", "O 1.18 0.32 1.83 0.01", "O -0.34 3.34 -0.47 0.00", "O -2.70 1.63 -0.43 0.02", "O 2.09 1.69 -0.48 0.00", "Al -2.02 0.35 -1.81 0.18"]}, "spin_on_all_atoms_by_element": {"HSE06": {"Al": 0.27, "F": 0.15, "O": 0.35, "Zn": 0.22}, "DD-PBE0": {"Al": 0.27, "F": 0.16, "O": 0.35, "Zn": 0.23}, "r²SCAN": {"Al": 0.26, "F": 0.15, "O": 0.36, "Zn": 0.23}, "PBEsol": {"Al": 0.27, "F": 0.14, "O": 0.39, "Zn": 0.2}}, "isotopes": {"¹⁹F": {"I": "1/2", "γ/2π_MHz/T": 40.078, "natural_abundance_percent": 100.0, "tests_on_radicals": {"with s-like spin": {"all_electron_a_in_HSE06_MHz": 999, "VASP's_error_percent": {"HSE06": -1, "r²SCAN": 7, "PBEsol": 0}}, "with pure p spin": {"all_electron_a_in_HSE06_MHz": 153, "VASP's_error_percent": {"HSE06": 32, "r²SCAN": 205, "PBEsol": 59}}, "VASP's_error_in_b_in_HSE06_percent": 1}}, "⁶⁷Zn": {"I": "5/2", "γ/2π_MHz/T": 2.669, "Q_barn": 0.122, "natural_abundance_percent": 4.1, "tests_on_radicals": {"with s-like spin": {"all_electron_a_in_HSE06_MHz": 577, "VASP's_error_percent": {"HSE06": -2, "r²SCAN": -1, "PBEsol": 0}}, "VASP's_error_in_b_in_HSE06_percent": 3}}, "²⁷Al": {"I": "5/2", "γ/2π_MHz/T": 11.103, "Q_barn": 0.1466, "natural_abundance_percent": 100.0, "tests_on_radicals": {"with s-like spin": {"all_electron_a_in_HSE06_MHz": 640, "VASP's_error_percent": {"HSE06": -1, "r²SCAN": -5, "PBEsol": 0}}, "with pure p spin": {"all_electron_a_in_HSE06_MHz": -118, "VASP's_error_percent": {"HSE06": 4, "r²SCAN": 11, "PBEsol": -4}}, "VASP's_error_in_b_in_HSE06_percent": 0}}, "¹⁷O": {"I": "5/2", "γ/2π_MHz/T": -5.774, "Q_barn": -0.0256, "natural_abundance_percent": 0.038, "tests_on_radicals": {"with s-like spin": {"all_electron_a_in_HSE06_MHz": -275, "VASP's_error_percent": {"HSE06": 3, "r²SCAN": 15, "PBEsol": 6}}, "with pure p spin": {"all_electron_a_in_HSE06_MHz": -58.8, "VASP's_error_percent": {"HSE06": 5, "r²SCAN": 69, "PBEsol": 19}}, "VASP's_error_in_b_in_HSE06_percent": 2}}}, "about_the_shells": "No symmetry was imposed on the runs. The approximate point group has those of the crystal's operations that keep the nearby atoms within 0.07 Å (0.2 Å in a flexible network, if its bonds match), and the main spins and their couplings within 15%, in HSE06 or on a mesh if one was run. Spins and tensors are averaged over it, since the supercell and its k-point often have less symmetry than the defect. Where they split like nuclei by more than that, the group found is too low. A shell is the nuclei of one element that lie about as far from the defect's middle and whose principal values match within about 5% of the largest, by symmetry or by chance. Its values are their mean, and its place, neighbours and axis are those of one of them. Only the defect's own atoms, those with the most spin and the most strongly coupled are given, and none that lies nearly as close to the defect's image in the next cell. The values are for one frozen structure, whose spin can be gathered on fewer atoms than ESR finds. A real centre that hops or tunnels between like distortions shows their average, and one on another of the host's sites may differ.", "approximate_point_group": "C1", "shells": [{"nucleus": "¹⁹F", "count": 1, "role": "the defect's own", "place_Å": "-0.30 0.98 -0.07", "from_the_nearest_atom_with_the_most_spin_Å": 2.06, "neighbours": "2 Al at 1.75 to 2.10 Å and 1 Zn at 2.06 Å", "spin_on_each_atom": {"HSE06": 0.153, "DD-PBE0": 0.155, "r²SCAN": 0.151, "PBEsol": 0.138}, "spin_in_its_sphere_in_HSE06": {"s": 0.018, "p": 0.057}, "isotropic_a_MHz": {"HSE06": 1920, "DD-PBE0": 1961, "r²SCAN": 1862, "PBEsol": 1735}, "core's_part_of_a_in_HSE06_MHz": -64.8, "axial_b_MHz": {"HSE06": 155, "DD-PBE0": 158, "r²SCAN": 156, "PBEsol": 138}, "principal_values_in_HSE06_MHz": [2229, 1769, 1761], "axis_of_b_in_HSE06": "0.27 0.84 0.47"}, {"nucleus": "⁶⁷Zn", "count": 1, "role": "the defect's own and the one with the most spin in HSE06", "place_Å": "0.30 -0.98 0.07", "neighbours": "3 O at 1.93 to 2.24 Å and 1 F at 2.06 Å", "spin_on_each_atom": {"HSE06": 0.224, "DD-PBE0": 0.227, "r²SCAN": 0.227, "PBEsol": 0.204}, "spin_in_its_sphere_in_HSE06": {"s": 0.095, "p": 0.038, "d": 0.005}, "isotropic_a_MHz": {"HSE06": 437, "DD-PBE0": 426, "r²SCAN": 476, "PBEsol": 455}, "axial_b_MHz": {"HSE06": 7.27, "DD-PBE0": 7.59, "r²SCAN": 7.27, "PBEsol": 5.97}, "principal_values_in_HSE06_MHz": [452, 431, 429], "axis_of_b_in_HSE06": "0.62 -0.49 0.61", "quadrupole_coupling_eQVzz/h_MHz": {"HSE06": 16.1, "DD-PBE0": 15.9, "r²SCAN": 16.1, "PBEsol": 17.1}, "η_in_HSE06": 0.79}, {"nucleus": "²⁷Al", "count": 1, "place_Å": "-2.02 0.35 -1.81", "from_the_nearest_atom_with_the_most_spin_Å": 3.27, "neighbours": "5 O at 1.83 to 2.00 Å", "spin_on_each_atom": {"HSE06": 0.18, "DD-PBE0": 0.185, "r²SCAN": 0.176, "PBEsol": 0.151}, "spin_in_its_sphere_in_HSE06": {"s": 0.042, "p": 0.038, "d": 0.012}, "isotropic_a_MHz": {"HSE06": 400, "DD-PBE0": 400, "r²SCAN": 389, "PBEsol": 370}, "axial_b_MHz": {"HSE06": 17.1, "DD-PBE0": 17.6, "r²SCAN": 16.7, "PBEsol": 13.7}, "principal_values_in_HSE06_MHz": [434, 383, 383], "axis_of_b_in_HSE06": "0.77 -0.15 0.62", "quadrupole_coupling_eQVzz/h_MHz": {"HSE06": -3.15, "DD-PBE0": -3.36, "r²SCAN": -3.09, "PBEsol": -2.33}, "η_in_HSE06": 0.98}, {"nucleus": "¹⁷O", "count": 1, "place_Å": "-2.76 -0.90 -0.45", "from_the_nearest_atom_with_the_most_spin_Å": 3.1, "neighbours": "4 Al at 1.85 to 2.02 Å", "spin_on_each_atom": {"HSE06": 0.072, "DD-PBE0": 0.074, "r²SCAN": 0.071, "PBEsol": 0.063}, "spin_in_its_sphere_in_HSE06": {"s": 0.012, "p": 0.028}, "isotropic_a_MHz": {"HSE06": -113, "DD-PBE0": -114, "r²SCAN": -114, "PBEsol": -106}, "core's_part_of_a_in_HSE06_MHz": 3.11, "axial_b_MHz": {"HSE06": -6.56, "DD-PBE0": -6.84, "r²SCAN": -6.6, "PBEsol": -5.44}, "principal_values_in_HSE06_MHz": [-126, -107, -107], "axis_of_b_in_HSE06": "0.91 0.41 -0.06", "quadrupole_coupling_eQVzz/h_MHz": {"HSE06": 2.56, "DD-PBE0": 2.55, "r²SCAN": 2.5, "PBEsol": 2.51}, "η_in_HSE06": 0.34}, {"nucleus": "¹⁷O", "count": 1, "place_Å": "-1.30 -1.14 -2.67", "from_the_nearest_atom_with_the_most_spin_Å": 3.17, "neighbours": "4 Al at 1.86 to 1.98 Å", "spin_on_each_atom": {"HSE06": 0.071, "DD-PBE0": 0.073, "r²SCAN": 0.07, "PBEsol": 0.062}, "spin_in_its_sphere_in_HSE06": {"s": 0.01, "p": 0.025}, "isotropic_a_MHz": {"HSE06": -99.4, "DD-PBE0": -100, "r²SCAN": -98.7, "PBEsol": -93.6}, "core's_part_of_a_in_HSE06_MHz": 2.68, "axial_b_MHz": {"HSE06": -5.73, "DD-PBE0": -5.99, "r²SCAN": -5.93, "PBEsol": -4.77}, "principal_values_in_HSE06_MHz": [-111, -93.8, -93.6], "axis_of_b_in_HSE06": "0.34 0.48 0.81", "quadrupole_coupling_eQVzz/h_MHz": {"HSE06": 2.28, "DD-PBE0": 2.28, "r²SCAN": 2.19, "PBEsol": 2.15}, "η_in_HSE06": 0.43}, {"nucleus": "¹⁷O", "count": 1, "place_Å": "-0.43 -2.68 -0.49", "from_the_nearest_atom_with_the_most_spin_Å": 1.93, "neighbours": "3 Al at 1.81 to 1.90 Å and 1 Zn at 1.93 Å", "spin_on_each_atom": {"HSE06": 0.045, "DD-PBE0": 0.045, "r²SCAN": 0.047, "PBEsol": 0.047}, "spin_in_its_sphere_in_HSE06": {"s": 0.007, "p": 0.029}, "isotropic_a_MHz": {"HSE06": -68.4, "DD-PBE0": -67.6, "r²SCAN": -71.6, "PBEsol": -71.6}, "core's_part_of_a_in_HSE06_MHz": 4.04, "axial_b_MHz": {"HSE06": -6.35, "DD-PBE0": -6.39, "r²SCAN": -6.81, "PBEsol": -6.32}, "principal_values_in_HSE06_MHz": [-81.1, -62.1, -62.0], "axis_of_b_in_HSE06": "0.13 0.99 0.00", "quadrupole_coupling_eQVzz/h_MHz": {"HSE06": 1.91, "DD-PBE0": 1.91, "r²SCAN": 1.83, "PBEsol": 1.83}, "η_in_HSE06": 0.65}, {"nucleus": "²⁷Al", "count": 1, "place_Å": "-2.04 0.38 0.94", "from_the_nearest_atom_with_the_most_spin_Å": 2.84, "neighbours": "5 O at 1.81 to 2.02 Å and 1 F at 2.10 Å", "spin_on_each_atom": {"HSE06": 0.034, "DD-PBE0": 0.034, "r²SCAN": 0.032, "PBEsol": 0.032}, "spin_in_its_sphere_in_HSE06": {"s": 0.006, "p": 0.006, "d": 0.003}, "isotropic_a_MHz": {"HSE06": 56.0, "DD-PBE0": 53.1, "r²SCAN": 51.4, "PBEsol": 66.8}, "axial_b_MHz": {"HSE06": 3.95, "DD-PBE0": 4.03, "r²SCAN": 3.61, "PBEsol": 3.43}, "principal_values_in_HSE06_MHz": [63.9, 52.2, 52.0], "axis_of_b_in_HSE06": "-0.65 0.17 0.74", "quadrupole_coupling_eQVzz/h_MHz": {"HSE06": -5.99, "DD-PBE0": -6.02, "r²SCAN": -5.8, "PBEsol": -5.87}, "η_in_HSE06": 0.66}, {"nucleus": "²⁷Al", "count": 1, "place_Å": "-4.40 -1.00 0.40", "from_the_nearest_atom_with_the_most_spin_Å": 4.71, "neighbours": "6 O at 1.85 to 1.98 Å", "spin_on_each_atom": {"HSE06": 0.009, "DD-PBE0": 0.009, "r²SCAN": 0.01, "PBEsol": 0.01}, "spin_in_its_sphere_in_HSE06": {"s": 0.005, "p": 0.003, "d": 0.001}, "isotropic_a_MHz": {"HSE06": 43.8, "DD-PBE0": 41.0, "r²SCAN": 45.5, "PBEsol": 52.5}, "axial_b_MHz": {"HSE06": 1.61, "DD-PBE0": 1.64, "r²SCAN": 1.59, "PBEsol": 1.37}, "principal_values_in_HSE06_MHz": [47.0, 42.2, 42.1], "axis_of_b_in_HSE06": "0.81 -0.08 -0.58", "quadrupole_coupling_eQVzz/h_MHz": {"HSE06": 2.13, "DD-PBE0": 2.18, "r²SCAN": 2.0, "PBEsol": 1.92}, "η_in_HSE06": 0.36}], "agreement_between_methods": {"about": "Each is against HSE06. The overlap is 1 − Σ|s − s′|/Σ(|s| + |s′|) over all atoms, and is 1 where their spins are the same. The counts and the mean are over the shells above that have a principal value of 5 MHz or more in HSE06, and the mean is of the changes' sizes, in the principal value whose axis lies nearest to that of HSE06's largest.", "DD-PBE0": {"overlap_of_the_atoms'_spins": 0.99, "shells_with_the_same_sign_of_a": "8 of 8", "same_strongest_shell": true, "mean_change_in_the_largest_principal_value_percent": 2}, "r²SCAN": {"overlap_of_the_atoms'_spins": 0.98, "shells_with_the_same_sign_of_a": "8 of 8", "same_strongest_shell": true, "mean_change_in_the_largest_principal_value_percent": 4}, "PBEsol": {"overlap_of_the_atoms'_spins": 0.91, "shells_with_the_same_sign_of_a": "8 of 8", "same_strongest_shell": true, "mean_change_in_the_largest_principal_value_percent": 9}}, "host_crystal": {"space_group": "R-3c", "primitive_cell_Å": ["-4.7596 0.0000 0.0000", "2.3798 -4.1219 0.0000", "-2.3798 1.3740 4.3321"], "supercell_matrix": [[-2, -3, -1], [0, 2, -1], [3, 0, -1]], "nearest_image_Å": 12.7}, "run_times": ["a rough start in PBEsol or PBEsol+U, an HSE06 relaxation, and the couplings in HSE06 and then in the three other methods, in VASP (190 atoms): 6,092 s on 16 vCPUs (AMD EPYC)."]}